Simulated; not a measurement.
{"material": "amorphous Hf₅₃Ta₂₅Si₂₂ oxide", "nominal_atomic_percent": {"Hf": 16.96, "O": 68.0, "Si": 7.04, "Ta": 8.0}, "how_its_cells_were_made": "The learned potential PET-MAD-S 1.6 cooled 6 melts of about 100 atoms (starting temperature 4300 to 4500 K) at 94 to 99 K/ps, with its pressure corrected to DFT's, to 45% of their starting temperature, and then to 300 K in a few ps. VASP, in r²SCAN+rVV10 without spin, then relaxed each glass's atoms and volume at 0 K. Springs kept the hot anions from pairing. So fast a quench leaves more disorder than a real glass has, and the composition may really crystallise or unmix.", "cell": "Number 2 of 6. One cell's values scatter about the glass's.", "atoms_in_the_cell": {"Hf": 17, "O": 68, "Si": 7, "Ta": 8}, "structure": {"method": "A learned potential's quench, last relaxed in r²SCAN+rVV10 by our DFT code.", "cubic_cell_side_angstrom": 10.884, "positions_angstrom": {"Hf": [[2.03, 9.43, 1.78], [10.65, 0.57, 6.91], [7.24, 0.95, 4.97], [4.49, 5.32, 1.34], [1.36, 2.48, 1.19], [0.94, 3.09, 4.18], [1.31, 5.72, 2.01], [5.67, 6.36, 5.55], [4.13, 2.8, 9.41], [3.36, 6.51, 8.8], [4.72, 10.1, 4.56], [2.53, 0.07, 9.95], [10.09, 0.22, 3.57], [5.35, 8.55, 10.7], [7.35, 6.34, 2.68], [10.16, 0.15, 10.38], [8.39, 8.62, 5.48]], "O": [[9.53, 9.14, 10.12], [8.25, 1.02, 10.51], [0.19, 5.89, 0.38], [6.77, 5.02, 1.22], [6.15, 10.12, 8.67], [1.31, 0.21, 0.76], [3.78, 0.75, 8.64], [4.65, 8.01, 4.57], [6.95, 7.75, 9.83], [2.4, 3.06, 5.52], [9.57, 8.98, 3.69], [1.7, 7.87, 4.94], [0.83, 10.66, 9.02], [7.85, 3.57, 10.07], [8.3, 5.03, 3.76], [6.04, 1.96, 9.06], [9.36, 0.75, 8.47], [10.55, 4.34, 5.25], [3.78, 9.28, 2.79], [5.21, 6.09, 3.25], [6.4, 10.08, 0.77], [6.45, 7.91, 6.89], [7.26, 7.33, 4.42], [1.8, 5.54, 6.6], [7.21, 1.18, 7.08], [6.6, 2.25, 1.19], [0.48, 4.43, 9.11], [5.25, 1.1, 5.51], [8.16, 0.92, 3.15], [9.43, 10.68, 1.43], [0.03, 1.49, 5.1], [3.3, 9.4, 0.08], [9.87, 6.94, 5.76], [4.77, 9.92, 6.7], [2.69, 4.41, 1.05], [5.46, 0.64, 3.09], [7.84, 2.83, 5.02], [8.72, 3.34, 7.47], [6.77, 9.83, 4.87], [1.76, 5.13, 3.97], [8.72, 7.44, 1.76], [2.68, 2.02, 2.74], [7.28, 5.42, 6.34], [3.32, 4.49, 8.65], [3.08, 6.95, 2.18], [0.65, 2.2, 7.72], [4.42, 8.3, 8.73], [5.2, 3.94, 10.67], [4.25, 6.24, 7.0], [4.35, 6.57, 10.56], [3.92, 1.48, 0.37], [2.11, 2.38, 9.91], [2.88, 10.4, 5.19], [4.77, 4.53, 5.29], [4.44, 2.73, 7.35], [0.16, 1.66, 2.63], [9.04, 10.82, 5.49], [1.08, 10.04, 3.52], [8.82, 8.88, 7.45], [0.56, 9.8, 6.21], [1.48, 6.89, 9.21], [4.86, 3.65, 2.51], [0.42, 8.35, 1.56], [0.47, 3.91, 2.23], [5.56, 7.76, 1.7], [10.7, 2.24, 10.45], [10.76, 6.62, 3.27], [9.72, 6.46, 9.05]], "Si": [[0.68, 2.86, 9.16], [6.74, 3.67, 0.32], [1.59, 9.49, 5.03], [0.25, 5.94, 9.68], [10.04, 7.9, 2.53], [4.43, 7.65, 2.96], [5.55, 8.94, 7.73]], "Ta": [[3.44, 4.25, 6.5], [4.48, 1.94, 2.14], [7.58, 0.5, 1.3], [8.59, 4.39, 5.54], [8.65, 7.99, 9.05], [0.68, 6.23, 5.24], [5.32, 0.85, 7.43], [7.99, 2.16, 8.67]]}}, "density": {"method": "The volume that VASP's r²SCAN+rVV10 gave after the learned potential's quench.", "known_error": "It was 4% from the measured density (root mean square) in 45 oxide glasses and dense films.", "g_per_cm3": 7.43}, "thermal_conductivity": {"method": "Calculated by the harmonic theory of Allen and Feldman, in r²SCAN+rVV10 without spin, by our plane-wave PAW DFT code. That relaxed the cell's atoms again at its volume, to 0.003 eV/Å, and found its force constants by perturbation theory, at 500 eV and Γ. They were interpolated to 4×4×4 wavevectors, with the long-ranged forces of the Born charges. A mode's diffusivity sums its couplings to the others by the heat flux, and we gave that sum's delta function a Gaussian's standard deviation of 1.2 meV, which is four spacings of the lower half of the modes. The modes have Bose–Einstein statistics, and the structure is frozen at every temperature. Anharmonicity, the long free paths of sound waves, any electrons' heat and a film's interfaces are left out.", "known_error": "It usually reads low, and it failed its check on films. For about 55 bulk oxide glasses at room temperature, it gave a median 0.8 of the measured value, and 0.65 to 1.1 for eight in ten. About a quarter of those were measured as diffusivities, which we multiplied by our own heat capacities. For 19 oxide and nitride films the median was 0.8 too, but that range was 0.5 to 1.6, and it predicted the changes between one laboratory's films no better than assuming none. In–Zn and In–Ga–Zn oxides read 0.45 to 0.75, and no oxide of Hf or Zr could be checked. Other temperatures are nearly unchecked, and the cold values can be much lower still, as Si₃N₄'s was at 100 K.", "at_300_k_w_per_m_k": 0.682, "along_x_y_and_z_at_300_k_w_per_m_k": [0.693, 0.69, 0.664], "by_temperature_w_per_m_k": {"100 K": 0.351, "150 K": 0.473, "200 K": 0.564, "250 K": 0.632, "300 K": 0.682, "400 K": 0.749, "500 K": 0.789, "600 K": 0.813}}, "dielectric_response": {"method": "Perturbation theory in r²SCAN+rVV10 by our DFT code, on a shifted 2×2×2 mesh, with the ions' part from the harmonic modes at Γ. One soft mode can dominate that part in a cell.", "known_error": "These weren't themselves checked against measurements. In 356 oxide cells both constants were a median 2% above those of a method in VASP, whose static constant erred by about 25% against measured oxides. That one was 1.6 to 1.8 times too high for five of nine films with much La or Zr, and only 0.4 to 0.6 of the four highest measured constants, those of Nb₂O₅, SrTa₂O₆, LaLuO₃ and a bismuth borate.", "electronic_dielectric_constant": 3.84, "static_dielectric_constant": 16.0, "mean_born_charges_e": {"Hf": 5.03, "O": -2.27, "Si": 3.6, "Ta": 5.42}}, "run_times": ["r²SCAN+rVV10 relaxation, perturbation theory with a field and Allen–Feldman sums in our DFT code (100 atoms): 651 s on 16 vCPUs (AMD EPYC)."]}